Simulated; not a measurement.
{"formula": "Au4Zn8Ga", "space_group": "Pmm2", "property": "relaxed structure and formation energy", "method": {"name": "r²SCAN", "program": "dft", "known_error": "On alloys and other crystals with few anions or none in our tests, it missed measured formation enthalpies by 0.05 eV per atom and volumes by 1.5% on average. Its competing phases and elements may have used any of our builds. Put on one zero, their energies agreed within 0.13 meV per atom in nine of ten, but about one magnetic run in fifty ended in another state."}, "notes": ["A learned potential took the relaxation's first steps, and DFT finished it. No distortion of lower symmetry was looked for, except any that an order of spins or orbitals brings, so the crystal may be unstable against one.", "The values with spin–orbit coupling rest on a further run, with no atom moved. All the others leave it out.", "The hull is built from a list of measured and predicted phases of these elements, in the same method. Most of those were relaxed by a learned potential and then loosely by DFT, which in a few left the potential's cell as it was.", "In our tests the cohesive energies of 22 transition metals missed by 0.4 eV per atom on average, and a compound carries its elements' errors in proportion.", "The states at the Fermi level are averaged over about 0.1 eV.", "A label such as Au1 counts that element's sites, in the structure's order.", "The formation energy is relative to fcc Au, hcp Zn and α-Ga.", "Our list of phases has no other structure of this formula, so none was compared."], "values": {"formation_energy_eV_per_atom": -0.091, "energy_above_hull_meV_per_atom": 105, "cohesive_energy_eV_per_atom": 2.27, "band_gap_eV": 0.0, "states_at_fermi_level_per_eV_per_atom": 0.26, "unenhanced_sommerfeld_coefficient_mJ_per_K2_per_mol_of_atoms": 0.62, "density_g_per_cm3": 10.59, "volume_Å3_per_atom": 16.65, "magnetic_order": "none", "formation_energy_with_spin_orbit_eV_per_atom": -0.1, "band_gap_with_spin_orbit_eV": 0.0, "states_at_fermi_level_with_spin_orbit_per_eV_per_atom": 0.27, "dimensions_of_bonding": 3, "is_polar": true, "nearest_neighbours_Å": {"Au–Zn": 2.61, "Zn–Ga": 2.62, "Zn–Zn": 2.62, "Au–Au": 2.75}, "neighbours": {"Au1": "10 Zn at 2.68 to 2.96 Å and 2 Au at 2.75 Å [anticuboctahedron]", "Au2 and Au3": "8 Zn at 2.61 to 2.91 Å and 2 Au at 2.75 Å", "Au4": "2 Au at 2.75 Å, 4 Ga at 2.85 Å and 4 Zn at 2.87 Å", "Zn1 and Zn8": "8 Zn at 2.62 to 2.80 Å and 2 Au at 2.70 to 2.91 Å", "Zn2": "6 Au (2 at 2.61 and 4 at 2.87 Å), 1 Ga at 2.62 Å and 2 Zn at 2.75 Å", "Zn3": "4 Au at 2.66 Å and 6 Zn (2 at 2.75, 2 at 2.79 and 2 at 2.80 Å)", "Zn4": "8 Zn (4 at 2.62, 2 at 2.75 and 2 at 3.02 Å) and 2 Au at 2.82 Å", "Zn5": "6 Au (4 at 2.64 and 2 at 2.96 Å) and 4 Zn (2 at 2.75 and 2 at 2.78 Å)", "Zn6": "6 Zn (4 at 2.62 and 2 at 2.75 Å), 2 Ga at 2.63 Å and 2 Au at 2.83 Å", "Zn7": "6 Au (4 at 2.68 and 2 at 2.84 Å) and 6 Zn (2 at 2.75, 2 at 2.78 and 2 at 3.02 Å) [anticuboctahedron]", "Ga": "3 Zn (1 at 2.62 and 2 at 2.63 Å), 2 Ga at 2.75 Å and 4 Au at 2.85 Å"}, "lowest_mixture_of_other_formulas": [{"formula": "AuZn3", "space_group": "Pm-3n", "share_of_atoms": 0.513, "formation_energy_eV_per_atom": -0.18, "structure_is_from": "the Materials Project"}, {"formula": "Au2Zn3", "space_group": "Cmcm", "share_of_atoms": 0.256, "formation_energy_eV_per_atom": -0.211, "structure_is_from": "Alexandria"}, {"formula": "AuZnGa", "space_group": "F-43m", "share_of_atoms": 0.231, "formation_energy_eV_per_atom": -0.212, "structure_is_from": "OQMD"}], "energy_above_that_mixture_meV_per_atom": 105}, "structure": {"cell": {"a": 2.749, "b": 4.273, "c": 18.427}, "sites": [["Au", "1a", 0, 0, 0], ["Au", "1b", 0, 0.5, 0.1807], ["Au", "1c", 0.5, 0, 0.4816], ["Au", "1d", 0.5, 0.5, 0.6745], ["Zn", "1a", 0, 0, 0.3425], ["Zn", "1a", 0, 0, 0.6023], ["Zn", "1b", 0, 0.5, 0.4396], ["Zn", "1b", 0, 0.5, 0.9004], ["Zn", "1c", 0.5, 0, 0.1425], ["Zn", "1c", 0.5, 0, 0.866], ["Zn", "1d", 0.5, 0.5, 0.0461], ["Zn", "1d", 0.5, 0.5, 0.307], ["Ga", "1a", 0, 0, 0.7446]], "relaxed_in": "r²SCAN", "before_relaxation": {"source": "a calculated one from the Alexandria database", "space_group": "Pmm2", "cell": {"a": 2.763, "b": 4.257, "c": 19.447}, "sites": [["Au", "1a", 0, 0, 0], ["Au", "1b", 0, 0.5, 0.182], ["Au", "1c", 0.5, 0, 0.4867], ["Au", "1d", 0.5, 0.5, 0.6761], ["Zn", "1a", 0, 0, 0.3489], ["Zn", "1a", 0, 0, 0.6045], ["Zn", "1b", 0, 0.5, 0.4384], ["Zn", "1b", 0, 0.5, 0.9063], ["Zn", "1c", 0.5, 0, 0.1384], ["Zn", "1c", 0.5, 0, 0.8674], ["Zn", "1d", 0.5, 0.5, 0.0494], ["Zn", "1d", 0.5, 0.5, 0.3033], ["Ga", "1a", 0, 0, 0.747]]}}, "notes_on_the_results": {"notes": ["No lower state came from starting with parallel spins."]}, "run_times": {"relaxation_and_ground_state": ["The learned potential PET-MAD, first guess at the structure, which DFT may not use (13 atoms): 13 s on 4 vCPUs (Intel Xeon).", "r²SCAN single point, 4 runs (13 atoms): from 36 s (42 k-points, spin-polarised) to 71 s (140 k-points, spin-polarised, light settings) on 4 vCPUs (Intel Xeon), summing to 3.2 min.", "r²SCAN single point (13 atoms, 416 k-points): 28 s on 16 vCPUs (Intel Xeon).", "r²SCAN relaxation, 2 runs (13 atoms): 21 s (416 k-points, 4 steps) and 36 s (220 k-points, 5 steps) on 16 vCPUs.", "r²SCAN single point with band energies (13 atoms, 224 k-points, bands at 212 k-points): 59 s on 16 vCPUs (Intel Xeon).", "r²SCAN single point with density of states (13 atoms, 90 k-points, 720-point k-mesh for the density of states): 41 s on 16 vCPUs (Intel Xeon).", "r²SCAN+SOC single point with density of states (13 atoms, 90 k-points, 720-point k-mesh for the density of states): 35 s on 16 vCPUs (AMD EPYC).", "Together these used 72 vCPU-minutes."]}}